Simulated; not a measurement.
{"formula": "Na5ClF4", "space_group": "C2/m", "property": "refractive index and optical absorption", "method": {"name": "r²SCAN by independent particles, moved to HSE06's gap, without excitons, local fields, phonons or spin–orbit coupling", "program": "dft", "known_error": "In our tests on 54 crystals with direct gaps over 1.2 eV, it missed the refractive index measured below the gap by 3% on average, while Abbe numbers were about a quarter too high, and absorption near the edge was often only half the measured."}, "notes": ["The onsets rest on HSE06's gap, which is too narrow in such halides, and leave out excitons, which lower a real edge and so take back part of that error. In our tests on five, that gap lay from 1.5 eV under the measured edge of absorption to 0.3 above it.", "The remaining notes are on the crystal's structure and ground state.", "The gap of a halide in r²SCAN is typically 25 to 35% too narrow, by our tests."], "values": {"refractive_index_at_long_wavelengths": 1.41, "electronic_permittivity": 1.98, "refractive_index_at_589_nm": 1.42, "birefringence_at_long_wavelengths": 0.007, "birefringence_at_589_nm": 0.008, "abbe_number": 68, "onset_of_direct_absorption_at_1_per_μm_eV": 6.93, "onset_above_band_gap_eV": 0.86, "onset_of_direct_absorption_at_10_per_μm_eV": 7.98, "direct_absorption_at_589_nm_per_μm": 0, "efficiency_of_an_ideal_solar_cell_0.5_μm_thick_by_direct_absorption_percent": 0.0}, "structure": {"cell": {"a": 11.037, "b": 3.385, "c": 8.649, "beta": 117.2}, "sites": [["Na", "2a", 0, 0, 0], ["Na", "4i", 0.2101, 0, 0.8238], ["Na", "4i", 0.3997, 0, 0.6489], ["Cl", "2c", 0, 0, 0.5], ["F", "4i", 0.1863, 0, 0.2629], ["F", "4i", 0.3984, 0, 0.0912]], "relaxed_in": "r²SCAN", "starting_structure": "a calculated one from the Alexandria database"}, "ground_state": {"method": "r²SCAN", "program": "dft", "energy_above_hull_meV_per_atom": 58, "magnetic_order": "none"}, "notes_on_the_results": {"notes": ["Every transition is moved up by 0.81 eV, which makes the least direct gap 6.07 eV, as in HSE06. That is also its band gap.", "The transition across r²SCAN's least direct gap, at Γ, is weak: its Kane energy 2|p|²/m is 0.47 eV, as a mean over polarisations. The first transition at that point whose mean Kane energy is 1 eV or more lies 1.16 eV higher.", "Direct absorption that is under 1 per μm, but can still matter in a thick piece, begins at the least direct gap of 6.07 eV.", "Some polarisation reaches 1 per μm at 6.14 eV, and at 7.40 eV all of them do, a spread of 1.26 eV. The first polarisation lies along b and the last at 6° from c, 90° apart.", "Up to 13 eV, the mean ε₂, smoothed by 0.1 eV, has a peak of 2.1 at 11.5 eV."]}, "run_times": {"this_property": ["HSE06 single point with band energies (10 atoms, 36 k-points, bands at 4 k-points): 14 s on 16 vCPUs (Intel Xeon).", "r²SCAN single point with independent-particle optics (10 atoms, 120 k-points, 60-point k-mesh for the optics, 72 bands, k·p interpolation between the k-points): 54 s on 4 vCPUs (Intel Xeon).", "r²SCAN single point with independent-particle optics (10 atoms, 120 k-points, 1 k-point for the optics, 20 empty bands): 17 s on 4 vCPUs (Intel Xeon).", "Together these used 8.5 vCPU-minutes."]}}